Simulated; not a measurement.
{"formula": "Cd4ZnO5", "space_group": "R3m", "property": "relaxed structure and formation energy", "method": {"name": "r²SCAN", "program": "dft", "known_error": "On oxides and halides in our tests, it missed measured formation enthalpies by 0.07 eV per atom and volumes by 1% on average. Its competing phases and elements may have used one too. Put on one zero, their energies agreed within 0.13 meV per atom in nine of ten, but about one magnetic run in fifty ended in another state."}, "notes": ["A learned potential took the relaxation's first steps, and DFT finished it. No distortion of lower symmetry was looked for, except any that an order of spins or orbitals brings, so the crystal may be unstable against one.", "The hull is built from a list of measured and predicted phases of these elements, in the same method. Most of those were relaxed by a learned potential and then loosely by DFT, which in a few left the potential's cell as it was.", "A label such as Cd1 counts that element's sites, in the structure's order.", "The formation energy is relative to hcp Cd, hcp Zn and O₂ molecules.", "Our list of phases has no other structure of this formula, so none was compared.", "The gap of an oxide of Zn, Cd, In or tetravalent Sn in r²SCAN is often half the real one."], "caution": "Some of these results are doubtful; see the notes after them.", "values": {"formation_energy_eV_per_atom": -1.223, "energy_above_hull_meV_per_atom": 110, "cohesive_energy_eV_per_atom": 3.22, "band_gap_eV": 0.13, "gap_is_direct": true, "least_direct_gap_eV": 0.13, "density_g_per_cm3": 6.44, "volume_Å3_per_atom": 15.34, "magnetic_order": "none", "dimensions_of_bonding": 3, "is_polar": true, "nearest_neighbours_Å": {"Zn–O": 1.94, "Cd–O": 2.18}, "neighbours": {"Cd1, Cd2, Cd3 and Cd4": "4 O at 2.18 to 2.20 Å [CdO₄ tetrahedron, angles 106 to 113°]", "Zn": "4 O (1 at 1.94 and 3 at 2.08 Å) [ZnO₄ tetrahedron, angles 105 to 114°]", "O1, O2 and O4": "4 Cd at 2.18 Å", "O3": "3 Zn at 2.08 Å and 1 Cd at 2.20 Å", "O5": "1 Zn at 1.94 Å and 3 Cd at 2.18 Å"}, "shortest_distances_of_other_pairs_Å": {"Cd–Zn": 3.39, "Cd–Cd": 3.49, "Zn–Zn": 3.49}, "lowest_mixture_of_other_formulas": [{"formula": "CdO", "space_group": "Fm-3m", "share_of_atoms": 0.8, "formation_energy_eV_per_atom": -1.257, "structure_is_from": "the Materials Project"}, {"formula": "ZnO", "space_group": "P6_3mc", "share_of_atoms": 0.2, "formation_energy_eV_per_atom": -1.636, "structure_is_from": "the Materials Project"}], "energy_above_that_mixture_meV_per_atom": 110}, "measured": ["Measured on Cd0.8Zn0.2O (alloy, Fm-3m): optical gap 2.52 eV (film, Optical gap)."], "structure": {"cell": {"a": 3.489, "c": 43.648}, "sites": [["Cd", "3a", 0, 0, 0], ["Cd", "3a", 0, 0, 0.1951], ["Cd", "3a", 0, 0, 0.4025], ["Cd", "3a", 0, 0, 0.5975], ["Zn", "3a", 0, 0, 0.7985], ["O", "3a", 0, 0, 0.0499], ["O", "3a", 0, 0, 0.245], ["O", "3a", 0, 0, 0.4529], ["O", "3a", 0, 0, 0.6475], ["O", "3a", 0, 0, 0.8428]], "relaxed_in": "r²SCAN", "before_relaxation": {"source": "a calculated one from the Alexandria database", "space_group": "R3m", "cell": {"a": 3.554, "c": 44.203}, "sites": [["Cd", "3a", 0, 0, 0], ["Cd", "3a", 0, 0, 0.1952], ["Cd", "3a", 0, 0, 0.4025], ["Cd", "3a", 0, 0, 0.5976], ["Zn", "3a", 0, 0, 0.7986], ["O", "3a", 0, 0, 0.0501], ["O", "3a", 0, 0, 0.2453], ["O", "3a", 0, 0, 0.4531], ["O", "3a", 0, 0, 0.6477], ["O", "3a", 0, 0, 0.8433]]}}, "notes_on_the_results": {"notes": ["With a gap as narrow as this crystal's, r²SCAN can put the wrong valley lowest, as it does in Ge.", "Through their 4 O, Cd1 and Cd4 each share corners with 12 Cd (Cd–O–Cd 106 to 113°). Through their 4 O, Cd2 and Cd3 each share corners with 9 Cd (Cd–O–Cd 106 to 113°) and 3 Zn. Through its 4 O, Zn shares corners with 6 Cd and 6 Zn (Zn–O–Zn 114°).", "No moments survive from a start with parallel spins.", "The band gap is direct, at Γ."]}, "run_times": {"relaxation_and_ground_state": ["The learned potential PET-MAD, first guess at the structure, which DFT may not use (10 atoms): 10 s on 4 vCPUs (AMD EPYC).", "r²SCAN single point, 5 runs (10 atoms): from 10 s (100 k-points, light settings) to 40 s (242 k-points) on 4 vCPUs, summing to 99 s.", "r²SCAN relaxation (10 atoms, 169 k-points, 5 steps): 17 s on 4 vCPUs (Intel Xeon Platinum 8488C).", "r²SCAN single point with band energies, 2 runs (10 atoms, 196 k-points): 22 s (bands at 88 k-points) and 34 s (bands at 3 k-points) on 4 vCPUs.", "Together these used 12 vCPU-minutes."]}}